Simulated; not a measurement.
{"conductor": "Cu (fcc)", "boundary": "Σ19 (331)[1-10] symmetric tilt boundary", "disorientation_deg": 26.5, "guest": "N", "series": ["The resistance that guests add to the Σ19 (331)[1-10] symmetric tilt boundary of Cu (fcc)", "The resistance that N adds to conductors' grain boundaries"], "method": "Landauer transmission at zero bias between two semi-infinite perfect crystals, from plane-wave PAW DFT in our DFT code, in r²SCAN, PBEsol and LAK (the meta-GGA of Lebeda, Aschebrock and Kümmel), all on one structure. The junction's potential comes from a slab of 131 atoms, with about 15 Å or more of each crystal, k-points that span 38 Å or more, a Gaussian smearing of 0.1 eV and no search for lower electronic states. Each crystal's potential comes from a bulk run of its own. The plane waves fade out smoothly around 510 eV in r²SCAN, 480 eV in PBEsol and 570 eV in LAK. The conductance per area, G, is averaged over the electrons' energies at 300 K, with the atoms at rest, and is summed over 487 inequivalent k-points in r²SCAN, which the program refined. With G₁ and G₂ the perfect crystals' ballistic conductances, the specific resistance is 1/G − (1/G₁ + 1/G₂)/2, a formula that takes the arriving electrons' directions to be randomised. 1 fΩ m² is 10⁻¹⁵ Ω m². Those sizes and methods are of the cell with 3.59 guests per nm². The clean boundary has the same cutoffs, in its own repeat.", "structure_found_by": "The clean boundary is flat, ordered and at 0 K. 4,883 trials on interatomic potentials, ranked by the learned potential PET-MAD, proposed its forms. r²SCAN relaxed the best in a periodic bicrystal, whose boundaries are about 12 Å apart, and this is the lowest that ended soundly, or the simplest that ties with it. It was then set between two perfect crystals at r²SCAN's lattice, which were held at the offset of that bicrystal's grains, and r²SCAN relaxed the 24 Å between them again, in a slab with about 7 Å or more of each. At 0.9 guests per nm², a learned potential proposed the guest's sites, r²SCAN relaxed 7 of them, and the lowest sound one was taken. Each denser cell starts from that site in a smaller repeat, with no new search, so it needn't be the lowest form at its coverage, and whether it would form wasn't calculated. Every cell was relaxed as a bicrystal with guests at one of its two boundaries, whose grains could part and slide, and then between perfect crystals as the clean one was. The guests are an ordered array, and not a random one. The dilute guest had no moment over 0.1 μB, so no cell has spin.", "tests": "On 15 ordered grain boundaries in 11 conductors, 25 Å of each crystal in the slab changed the resistance by at most 0.5%. Relaxing a region about 10 Å thicker around each of those boundaries changed its resistance by at most 2%. As a second code, SIESTA with TBtrans repeated 200 of our smaller ordered boundaries in PBEsol, on the same structures and by the same formula. Of those, 95 had a guest, and 183 were drawn at random. It gave no result on 2 more. Our DFT code's whole resistance differed from SIESTA's by a median 1.3%, and by at most 20%. In seven null tests, in which the guest was the host's own atom in a shaken supercell, the resistance came within 1.5% of the clean boundary's, and our margin for a real change is twice that. Without the refined run, what the guests add in the main method moved by a median 0.2% of the clean boundary's resistance, and by at most 3%, in 51 cells of 19 cases. A null test at copper's coherent twin was then 3.6% off, so without that run the margin is 7% at a boundary that reflects under a tenth.", "lab_check": "We found no usable measurement of what a known amount of an impurity adds to a boundary's resistance. On elemental metals' clean boundaries this method missed its lab check, as in earlier studies, since real polycrystals resisted up to several times as much.", "the_dilute_site": {"about": "In r²SCAN, PBEsol and RPBE, on r²SCAN's structures, scaled to each method's lattice, at a fixed length and at 0 K. A negative energy favours the boundary over the guest's lowest site in the bulk. In 20 tests, twice the area moved such an energy by about 0.04 eV on average (3 to 6% of the mean size), and by 0.2 eV at most. The lab check above isn't of these energies.", "sort": "an added atom", "distance_from_the_boundary's_plane_A": 0.18, "segregation_energy_eV": {"r²SCAN": -0.7, "PBEsol": -0.74, "RPBE": -0.48}}, "by_coverage": [{"guests_per_nm2": 0.9, "guests'_spacing_along_their_rows_and_between_those_A": [10.1, 11.0], "doubts": ["Some of these results are doubtful; see the notes after them."], "results": {"r²SCAN": {"specific_resistance_fOhm_m2": 0.361, "conductance_per_fOhm_m2": 0.816, "perfect_crystal's_ballistic_conductance_per_fOhm_m2": 1.16, "percent_of_channels_reflected": 29.4, "program's_estimate_of_the_k_sum's_error_in_the_conductance_percent": 0.6}, "PBEsol": {"specific_resistance_fOhm_m2": 0.354, "conductance_per_fOhm_m2": 0.8207, "perfect_crystal's_ballistic_conductance_per_fOhm_m2": 1.16, "percent_of_channels_reflected": 29.1, "program's_estimate_of_the_k_sum's_error_in_the_conductance_percent": 0.7}, "LAK": {"specific_resistance_fOhm_m2": 0.372, "conductance_per_fOhm_m2": 0.807, "perfect_crystal's_ballistic_conductance_per_fOhm_m2": 1.15, "percent_of_channels_reflected": 30.0, "program's_estimate_of_the_k_sum's_error_in_the_conductance_percent": 0.6}}, "clean_boundary's_specific_resistance_fOhm_m2": {"r²SCAN": 0.255, "PBEsol": 0.252, "LAK": 0.264}, "added_resistance_fOhm_m2": {"r²SCAN": 0.106, "PBEsol": 0.102, "LAK": 0.108}, "added_as_percent_of_the_clean": {"r²SCAN": 42, "PBEsol": 41, "LAK": 41}, "agreement": "All 3 methods with a value have it raise the resistance, by 41% to 42%.", "in_r²SCAN": {"guest's_neighbours_within_1.25_times_its_shortest_bonds_A": {"Cu": [2.03, 2.03, 2.04, 2.05, 2.05, 2.16, 2.5, 2.5]}, "widening_over_the_clean_boundary_A": 0.04, "grains'_slide_from_the_start_A": 0.0, "largest_change_in_a_distance_under_3.5_A_from_the_start_A": 0.04, "guest's_Bader_charge_e": -1.18}, "notes_on_the_results": {"doubts": ["In r²SCAN and PBEsol and LAK this cell or the clean one lacks the second, refined self-consistent run, so their difference is less sure."]}}, {"guests_per_nm2": 3.59, "guests'_spacing_along_their_rows_and_between_those_A": [2.5, 11.0], "doubts": ["Some of these results are doubtful; see the notes after them."], "results": {"r²SCAN": {"specific_resistance_fOhm_m2": 0.532, "conductance_per_fOhm_m2": 0.7167, "perfect_crystal's_ballistic_conductance_per_fOhm_m2": 1.16, "percent_of_channels_reflected": 38.1, "program's_estimate_of_the_k_sum's_error_in_the_conductance_percent": 0.4}, "PBEsol": {"specific_resistance_fOhm_m2": 0.517, "conductance_per_fOhm_m2": 0.7243, "perfect_crystal's_ballistic_conductance_per_fOhm_m2": 1.16, "percent_of_channels_reflected": 37.5, "program's_estimate_of_the_k_sum's_error_in_the_conductance_percent": 0.4}, "LAK": {"specific_resistance_fOhm_m2": 0.547, "conductance_per_fOhm_m2": 0.7085, "perfect_crystal's_ballistic_conductance_per_fOhm_m2": 1.16, "percent_of_channels_reflected": 38.7, "program's_estimate_of_the_k_sum's_error_in_the_conductance_percent": 0.4}}, "clean_boundary's_specific_resistance_fOhm_m2": {"r²SCAN": 0.255, "PBEsol": 0.252, "LAK": 0.264}, "added_resistance_fOhm_m2": {"r²SCAN": 0.277, "PBEsol": 0.265, "LAK": 0.283}, "added_as_percent_of_the_clean": {"r²SCAN": 109, "PBEsol": 105, "LAK": 107}, "agreement": "All 3 methods with a value have it raise the resistance, by 105% to 109%.", "in_r²SCAN": {"guest's_neighbours_within_1.25_times_its_shortest_bonds_A": {"Cu": [2.01, 2.01, 2.03, 2.03, 2.03, 2.08]}, "widening_over_the_clean_boundary_A": 0.16, "grains'_slide_from_the_start_A": 0.27, "largest_change_in_a_distance_under_3.5_A_from_the_start_A": 0.47, "guest's_Bader_charge_e": -1.07}, "notes_on_the_results": {"doubts": ["In r²SCAN and PBEsol and LAK this cell or the clean one lacks the second, refined self-consistent run, so their difference is less sure."]}}], "the_boundary": {"about": "In r²SCAN, for the clean boundary in the periodic bicrystal. A bond joins atoms within 3.05 Å. An atom is disturbed if its neighbours lie, as a root mean square, over a tenth of the shortest bond from their places in either grain.", "lattice_constants_A": [3.576, 3.576, 3.576], "energy_J_m2": 0.893, "excess_volume_A3_per_A2": 0.22, "repeat's_area_A2": 27.9, "the_boundary's_plane_is": "a glide plane", "disturbed_atoms_per_nm2": 43.1, "net_bonds_missing_per_nm2": 21.5, "shortest_distances_A": {"bicrystal": {"Cu–Cu": 2.39}, "bulk": {"Cu–Cu": 2.53}}}, "structure_at_3.59_guests_per_nm2": {"guest's_place_among_the_atoms_between_counted_from_0": 28, "repeat_in_the_plane_A": [[2.5284, 0.0, 0.0], [0.0, 11.0209, 0.0]], "lower_crystal": {"fills_the_heights_below_A": -0.297, "vectors_A": [[-2.5284, 0.0, 0.0], [-1.2642, -5.5105, 0.0], [1.2642, 2.0302, 0.8203]], "atoms_A": [["Cu", 0.0, 2.755, 5.855]]}, "atoms_between_A": [["Cu", 1.265, 10.589, 0.111], ["Cu", 0.0, 5.075, 0.11], ["Cu", 0.0, 1.595, 0.931], ["Cu", 1.265, 7.108, 0.929], ["Cu", 1.265, 3.624, 1.75], ["Cu", 0.0, 9.142, 1.747], ["Cu", 0.0, 5.658, 2.566], ["Cu", 1.265, 0.15, 2.574], ["Cu", 1.265, 7.698, 3.383], ["Cu", 0.0, 2.173, 3.395], ["Cu", 0.0, 9.728, 4.211], ["Cu", 1.265, 4.207, 4.207], ["Cu", 1.265, 0.727, 5.048], ["Cu", 0.0, 6.251, 5.013], ["Cu", 0.0, 2.749, 5.853], ["Cu", 1.265, 8.286, 5.841], ["Cu", 1.265, 4.801, 6.645], ["Cu", 0.0, 10.31, 6.691], ["Cu", 0.0, 6.824, 7.457], ["Cu", 1.265, 1.29, 7.532], ["Cu", 0.0, 3.371, 8.267], ["Cu", 1.265, 8.866, 8.301], ["Cu", 1.265, 5.369, 9.125], ["Cu", 0.0, 10.848, 9.234], ["Cu", 0.0, 7.378, 9.87], ["Cu", 1.265, 1.992, 9.906], ["Cu", 0.0, 4.013, 10.815], ["Cu", 1.265, 9.256, 10.796], ["N", 0.0, 2.047, 11.49], ["Cu", 1.265, 6.186, 11.611], ["Cu", 1.265, 0.527, 11.857], ["Cu", 0.0, 9.667, 12.854], ["Cu", 1.265, 4.205, 12.929], ["Cu", 0.0, 2.138, 13.52], ["Cu", 1.265, 7.674, 13.547], ["Cu", 0.0, 5.697, 14.391], ["Cu", 1.265, 0.125, 14.43], ["Cu", 1.265, 3.595, 15.251], ["Cu", 0.0, 9.103, 15.252], ["Cu", 1.265, 7.087, 16.049], ["Cu", 0.0, 1.578, 16.026], ["Cu", 0.0, 5.059, 16.865], ["Cu", 1.265, 10.569, 16.879], ["Cu", 1.265, 3.024, 17.692], ["Cu", 0.0, 8.533, 17.697], ["Cu", 0.0, 1.001, 18.502], ["Cu", 1.265, 6.505, 18.507], ["Cu", 1.265, 9.987, 19.331], ["Cu", 0.0, 4.475, 19.326], ["Cu", 0.0, 7.954, 20.151], ["Cu", 1.265, 2.446, 20.148], ["Cu", 1.265, 5.923, 20.967], ["Cu", 0.0, 0.415, 20.965], ["Cu", 0.0, 3.893, 21.789], ["Cu", 1.265, 9.404, 21.79], ["Cu", 1.265, 1.861, 22.608], ["Cu", 0.0, 7.371, 22.608], ["Cu", 0.0, 10.853, 23.427], ["Cu", 1.265, 5.342, 23.428]], "upper_crystal": {"fills_the_heights_above_A": 23.836, "vectors_A": [[2.5284, 0.0, 0.0], [1.2642, 5.5105, 0.0], [-1.2642, -2.0302, 0.8203]], "atoms_A": [["Cu", 1.265, 3.021, 17.684]]}}, "run_times": ["r²SCAN relaxation between two leads, in our DFT code (94 atoms): 16 s on one H200.", "r²SCAN relaxation of a bicrystal and its third vector, in our DFT code (225 atoms): 22 s on one H100.", "r²SCAN relaxation of a bicrystal and its third vector, in our DFT code (224 atoms): 67 s on 32 vCPUs (AMD EPYC).", "r²SCAN relaxation between two leads, in our DFT code, in which at least one calculation stopped for want of memory: 525 s on 32 vCPUs (AMD EPYC).", "r²SCAN relaxation between two leads, in our DFT code (377 atoms): 70 s on one H100.", "r²SCAN transmission in our DFT code (521 atoms): 740 s on one H100.", "PBEsol transmission in our DFT code (521 atoms): 628 s on one H100.", "LAK transmission in our DFT code (521 atoms): 1,465 s on one H100.", "r²SCAN transmission in our DFT code, 2 runs (130 to 131 atoms): 831 to 1,295 s each on 32 vCPUs (AMD EPYC 9755, Intel Xeon).", "PBEsol transmission in our DFT code, 2 runs (130 to 131 atoms): 704 to 1,219 s each on 32 vCPUs (AMD EPYC 9755, Intel Xeon).", "LAK transmission in our DFT code, 2 runs (130 to 131 atoms): 913 to 1,317 s each on 32 vCPUs (AMD EPYC, Intel Xeon).", "r²SCAN relaxation of a bicrystal and its third vector, in our DFT code, 2 runs (56 to 57 atoms): 37 to 154 s each on 16 vCPUs (AMD EPYC 9755, Intel Xeon 6975P-C).", "r²SCAN relaxation between two leads, in our DFT code (95 atoms): 230 s on 32 vCPUs (AMD EPYC)."]}